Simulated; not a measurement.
{"formula": "NaAuIn2", "space_group": "Cmcm", "property": "surface energy and work function", "of": {"face": "(0 0 1)", "termination": "half a plane of NaAu, with In at 1.56 Å beneath it as cut"}, "method": {"name": "r²SCAN on a slab", "program": "dft", "known_error": "In our r²SCAN tests, work functions were 0.2 eV too low on average and up to 0.7 (37 faces of 16 crystals), and five elements' mean surface energies within 21% of measurement; compounds' are untested."}, "notes": ["The surface stress is rough: in our test on one face of a metal, it went from 0.8 to 1.9 N/m with the mesh and the thickness.", "The cut leaves half of one plane on each side, and a face that ends in a whole plane can have very different values.", "The cut breaks 21.4 Na–In (3.36 to 3.50 Å), 12.8 Au–In (2.82 to 2.85 Å), 4.3 In–In (3.13 Å) and 4.3 Na–Au (3.17 Å) bonds per nm², for the two new faces together.", "The slab is bare and stoichiometric. A learned potential (PET-OMat) chose its cut and starting positions, from which r²SCAN relaxed it. A reconstruction may have been missed, and no other thickness was tried.", "The values leave out spin–orbit coupling."], "values": {"surface_energy_J_per_m2": 0.77, "work_function_eV": 3.38, "tensile_surface_stress_averaged_over_directions_N_per_m": 0.5, "outer_atoms_move_out_from_slab_middle_A": {"Na": 0.0, "Au": -0.61}}, "structure": {"cell": {"a": 4.487, "b": 10.437, "c": 7.905}, "sites": [["Na", "4c", 0, 0.0692, 0.25], ["Au", "4c", 0, 0.7837, 0.25], ["In", "8f", 0, 0.3605, 0.0522]], "relaxed_in": "r²SCAN", "starting_structure": "a calculated one from the Materials Project", "slab": {"atoms": 32, "thickness_A": 15.8, "surface_cell": {"a": 5.68, "b": 8.52, "gamma": 75.5}}}, "ground_state": {"method": "r²SCAN", "program": "dft", "energy_above_hull_meV_per_atom": 0, "magnetic_order": "none"}, "notes_on_the_results": {"notes": ["Another cut of this face gives 0.8 J/m², as the mean of its two sides."]}, "run_times": {"this_property": ["The learned potential PET-OMat, first guess at the structure, which DFT may not use (8 atoms): 9 s on 4 vCPUs (Intel Xeon).", "The learned potential PET-OMat, screening and relaxations of candidate slabs, 3 runs (at most 112 atoms): from 24 s (1 face) to 3.0 min (14 faces) on 16 vCPUs (AMD EPYC), summing to 3.9 min.", "r²SCAN relaxation in a fixed cell, 4 runs (cell with vacuum): from 31 s (16 atoms, 81 k-points, 5 steps) to 44 s (32 atoms, 35 k-points, 5 steps) on 16 vCPUs, summing to 2.4 min.", "r²SCAN single point, 8 runs: from 7 s (8 atoms, 1,183 k-points) to 46 s (32 atoms, 70 k-points, cell with vacuum) on 16 vCPUs (AMD EPYC), summing to 2.7 min.", "Together these used 2.4 vCPU-hours.", "These runs were for 4 cuts of its faces together."]}}